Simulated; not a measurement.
{"series": "Ag adatoms on Pt(111), with a pseudomorphic cap beneath them", "what_changes": "the cap", "about": "These values are gathered from the members' own records, and the series may have further members that aren't given here. A pair of members is compared in the methods that have both. The methods disagree on it if two put it in opposite orders, each by more than any stated margin, and it's otherwise too close to tell if one is within that margin. Signs are counted likewise. A percentage is null where the mean size is within the margin. Agreement between methods doesn't show that they're right.", "quantities": [{"quantity": "barrier for hopping, in the easiest direction, in eV", "methods_and_checks": [{"for": ["none"], "about": "Plane-wave PAW in the DFT code. Sites and paths were searched on a learned potential that was corrected to each member's first method, and were converged in every semilocal one, while any hybrid's values are single points. A barrier for hopping is the highest saddle on the lowest route that was found from the adatom's lowest site to a copy of it, less that site's energy. On flat faces, mostly of metals, r²SCAN+rVV10's barriers have a median error of 26% against 87 measurements, which misses our mark of 20%."}, {"for": ["1 Ag layer", "2 Ag layers"], "about": "Plane-wave PAW in the DFT code. Sites and paths were searched on a learned potential that was corrected to each member's first method, and were converged in every semilocal one, while any hybrid's values are single points. A barrier for hopping is the highest saddle on the lowest route that was found from the adatom's lowest site to a copy of it, less that site's energy. On flat faces, mostly of metals, r²SCAN+rVV10's barriers have a median error of 26% against 87 measurements, which misses our mark of 20%. No strained, capped, alloyed or partly covered metal was among them."}], "members": [{"member": "none", "note": "Its own record lists a doubt.", "r²SCAN+rVV10": 0.126, "PBEsol": 0.132, "RPBE": 0.1}, {"member": "1 Ag layer", "note": "Its own record lists a doubt.", "PBEsol": 0.062, "r²SCAN+rVV10": 0.055, "RPBE": 0.04}, {"member": "2 Ag layers", "note": "Its own record lists a doubt.", "PBEsol": 0.045, "r²SCAN+rVV10": 0.038, "RPBE": 0.021}], "agreement": {"margin": 0.02, "all methods": {"on_each_member's_sign": {"agree": 3, "disagree": 0}, "on_each_pair's_order": {"agree": 2, "disagree": 0, "too_close_to_tell": 1}}, "PBEsol against r²SCAN+rVV10": {"on_each_member's_sign": {"agree": 3, "disagree": 0}, "on_each_pair's_order": {"agree": 2, "disagree": 0, "too_close_to_tell": 1}, "mean_difference": 0.00667, "mean_absolute_difference_as_percent_of_the_mean_size": 9.1, "mean_absolute_difference_in_changes_between_members_as_percent_of_their_mean_size": 1.1}, "RPBE against r²SCAN+rVV10": {"on_each_member's_sign": {"agree": 3, "disagree": 0}, "on_each_pair's_order": {"agree": 2, "disagree": 0, "too_close_to_tell": 1}, "mean_difference": -0.0193, "mean_absolute_difference_as_percent_of_the_mean_size": 26.5, "mean_absolute_difference_in_changes_between_members_as_percent_of_their_mean_size": 12.5}}}, {"quantity": "adsorption energy, in eV", "methods_and_checks": ["Plane-wave PAW in the DFT code. Sites and paths were searched on a learned potential that was corrected to each member's first method, and were converged in every semilocal one, while any hybrid's values are single points. An adsorption energy is from the clean slab and the free atom, and is negative where the atom binds. Against 26 measured adsorption energies of metal atoms, nearly all on metals, r²SCAN+rVV10's median error is 26% (0.53 eV; always guessing the measured median gives 15%), and it binds too strongly in 21. That misses our mark of 10%."], "members": [{"member": "none", "note": "Its own record lists a doubt.", "r²SCAN+rVV10": -3.063, "PBEsol": -2.894, "RPBE": -2.111}, {"member": "1 Ag layer", "note": "Its own record lists a doubt.", "PBEsol": -2.486, "r²SCAN+rVV10": -2.572, "RPBE": -1.672}, {"member": "2 Ag layers", "note": "Its own record lists a doubt.", "PBEsol": -2.395, "r²SCAN+rVV10": -2.466, "RPBE": -1.586}], "agreement": {"margin": 0.02, "all methods": {"on_each_member's_sign": {"agree": 3, "disagree": 0}, "on_each_pair's_order": {"agree": 3, "disagree": 0}}, "PBEsol against r²SCAN+rVV10": {"on_each_member's_sign": {"agree": 3, "disagree": 0}, "on_each_pair's_order": {"agree": 3, "disagree": 0}, "mean_difference": 0.109, "mean_absolute_difference_as_percent_of_the_mean_size": 4.0, "mean_absolute_difference_in_changes_between_members_as_percent_of_their_mean_size": 16.4}, "RPBE against r²SCAN+rVV10": {"on_each_member's_sign": {"agree": 3, "disagree": 0}, "on_each_pair's_order": {"agree": 3, "disagree": 0}, "mean_difference": 0.911, "mean_absolute_difference_as_percent_of_the_mean_size": 33.7, "mean_absolute_difference_in_changes_between_members_as_percent_of_their_mean_size": 12.1}}}]}